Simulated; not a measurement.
{"step": "SiI4* → SiI3* + I*", "face": "TaSi₂(10-12)", "about": "Part of a network of reactions for the thermal atomic layer deposition of TaSi2 on itself. The slab was cut from the crystal at rev-vdW-DF2's lattice (a = 4.800, c = 6.586 Å), and is 7.6 Å thick, with its lowest 52% of atoms held and Si outermost. In rev-vdW-DF2 it had the lowest surface energy of 24 endings of 6 low-index faces that aren't polar, each in its smallest cell, at chemical potentials midway between those of the film's equilibria with its two neighbouring solids. In rev-vdW-DF2's tests of this slab with Cl, CO and an adatom, a finer k-mesh than the energies' moved an energy of adsorption by up to 0.009 eV (0.6%), a wider cell (where the site was the same) by 0.01 eV (0.7%), and more held layers by 0.06 eV (3.8%), where the percentages are of those energies' mean size.", "method": "Plane-wave PAW DFT in our DFT code. rev-vdW-DF2 made the structures and vibrations, from starts that learned potentials proposed, and r²SCAN+rVV10, optB88-vdW and RPBE are single points on those structures. optB88-vdW is close kin to rev-vdW-DF2, so their agreement shows little, and RPBE has no dispersion, so it binds large fragments too weakly. A star marks what is adsorbed. Each fragment is alone in its cell on a clean face, where a film that grows is crowded and rough. Energies are electronic, with no zero-point energy unless they say so. The slab is Ta27Si60, with its lowest 45 atoms held, in a cell of 1.53 nm² by 27.5 Å, with a dipole correction. Its k-mesh is 2×2 shifted for structures and 3×3 shifted for energies, which are extrapolated from a Gaussian smearing of 0.2 eV. Each energy had a search for lower electronic states. rev-vdW-DF2's also tested for a magnet, and the other methods have spin only where it found one. Wavenumbers are with the slab held still, so by the reduced mass the stretch of a bond to one of its atoms is too low, by up to about half where that atom is much the lighter. Reactants and products are each at their lowest found, and apart, from runs that aren't among those timed here. For a metal complex that any cycle doses, a whole silane, H2, O2, O3 and N2O, that is only among the forms in which it lands from the gas. Free molecules and solids were relaxed in rev-vdW-DF2 too, in cells and meshes of their own, and each method has one cutoff for them and the slab. Atoms count as bonded within 1.22 times the sum of their covalent radii plus 0.1 Å, and hollows of different stacking aren't told apart.", "search": "The learned potential PET-MAD began 18 scans and 40 guesses with the bonds half made, and refined the lowest, which it also tried at 24 other places. Another learned potential climbed from 32 copies of the lowest tops. DFT tried 3 of the lowest paths, and a lower one may exist. Moves between sites and conformers are taken to be faster than the step. One calculator jumped between all these structures, which is the likely cause of any warning on its trajectory's energy.", "known_errors": ["Against 15 barriers of small molecules on Ru, Rh, Ir and NiAl, derived from measurements (three are those of functionals that match molecular beams, one of them RPBE), the mean absolute error was 0.41 eV (46% of the mean size) in rev-vdW-DF2, 0.50 (55%) in r²SCAN+rVV10, 0.35 (39%) in optB88-vdW and 0.16 (18%) in RPBE. On average rev-vdW-DF2 put the 7 from the gas 0.56 eV (77%) too low, the 5 splittings on the surface 0.29 eV (31%) too low and the 3 recombinations 0.28 eV (22%) too high. In rev-vdW-DF2, 29 differences between them of over 0.2 eV (0.87 on average) were 58% off, and 86% had the right sign. So rev-vdW-DF2 missed our pass mark (0.2 eV and 25%, with differences under 50% off and 85% right in sign). RPBE met it. Trends between faces are barely tested. No measured case had a halogen, a precursor or a large ligand, or was on Mo or a silicide.", "A random 162 steps were searched again on PET-MAD alone, about three times as hard and from another seed. In rev-vdW-DF2 its top was over 0.1 eV lower (about 14% of a typical barrier) in 24, and that much higher in 11. Only 10 of the lower ones were converged saddles that lead to the products, and those were at most 0.5 eV lower.", "As a test of the program alone, VASP made r²SCAN+rVV10 single points on the same structures for 1099 steps of smaller fragments without spin. Its barriers differed from our DFT code's by a mean 0.004 eV (0.6% of their mean size), and by at most 0.03."], "outcome": "The top is a saddle that was converged on DFT's forces, with a negative curvature along its mode. DFT relaxations from its two sides gave the structures before and after it. Those could stop at 0.05 eV/Å, so either may be a shelf and no true minimum.", "top_above_the_reactants_eV": {"rev-vdW-DF2": 0.01, "r²SCAN+rVV10": 0.09, "optB88-vdW": 0.03, "RPBE": 0.07, "range": "0.08 eV, of values near zero (0.08 eV without RPBE)"}, "top_above_the_free_molecule_eV": {"rev-vdW-DF2": -0.8, "r²SCAN+rVV10": -0.66, "optB88-vdW": -0.84, "RPBE": 0.47, "range": "1.31 eV, 189% of their mean size (0.18 eV without RPBE)", "signs": "differ, but only by RPBE's"}, "reaction_energy_eV": {"rev-vdW-DF2": -1.72, "r²SCAN+rVV10": -1.74, "optB88-vdW": -1.64, "RPBE": -1.21, "range": "0.53 eV, 34% of their mean size (0.10 eV without RPBE)", "signs": "agree"}, "rates": {"about": "By transition-state theory, at kT/h over the highest in free energy of the top and the two sides, with no tunnelling, diffusion or count of equivalent paths. Where two fragments meet, a constant is per site, and is to be multiplied by both coverages. The adsorbate's atoms vibrate harmonically on a rigid slab, with imaginary modes and those under 50 cm⁻¹ raised to that, which understates the entropy of what is loosely bound.", "°C": [200, 300, 400], "forward": {"rev-vdW-DF2_zero_point_change_to_the_top_eV": -0.01, "rev-vdW-DF2_prefactor_over_the_top_at_300_°C_per_s": "2.6e+12", "log10_rate_constant_per_s": {"rev-vdW-DF2": [12.4, 12.4, 12.4], "r²SCAN+rVV10": [11.5, 11.7, 11.8], "optB88-vdW": [12.2, 12.3, 12.3], "RPBE": [11.7, 11.9, 12.0], "range": [0.9, 0.7, 0.6], "range_without_RPBE": [0.9, 0.7, 0.6]}}, "backward": {"rev-vdW-DF2_zero_point_change_to_the_top_eV": -0.01, "rev-vdW-DF2_prefactor_over_the_top_at_300_°C_per_s": "4.9e+12", "log10_rate_constant_per_s": {"rev-vdW-DF2": [-5.7, -2.5, -0.2], "r²SCAN+rVV10": [-6.8, -3.4, -1.0], "optB88-vdW": [-5.1, -1.9, 0.2], "RPBE": [-0.9, 1.5, 3.1], "range": [5.9, 4.9, 4.1], "range_without_RPBE": [1.7, 1.5, 1.2]}}, "from_the_gas": {"about": "Of an ideal gas that is trapped at every collision, and then either leaves or takes this step, on 15 sites a nm².", "collisions_per_site_and_s_at_10_Pa": [3500.0, 3200.0, 2900.0], "log10_chance_per_collision": {"rev-vdW-DF2": [0.0, 0.0, 0.0], "r²SCAN+rVV10": [0.0, 0.0, -0.2], "optB88-vdW": [0.0, 0.0, 0.0], "RPBE": [-10.1, -9.0, -8.2], "range": [10.1, 9.0, 8.2], "range_without_RPBE": [0.0, 0.0, 0.2]}}}, "in_rev-vdW-DF2": {"apart": {"SiI4*": "I to 1 Si and 1 Ta", "I*": "I to 1 Si and 2 Ta", "SiI3*": "Si to 1 Ta; I to 1 Si and 1 Ta"}, "along_the_path": {"before": {"eV_against_the_top_on_the_structures_mesh": -0.02, "parting_Si2–I3_Å": 2.5, "bonded": "I to 1 Si and 1 Ta"}, "top": {"eV_against_the_top_on_the_structures_mesh": 0.0, "parting_Si2–I3_Å": 2.62, "bonded": "I to 1 Ta"}, "after": {"eV_against_the_top_on_the_structures_mesh": -0.45, "parting_Si2–I3_Å": 3.72, "bonded": "I to 1 Si and 1 Ta (×2); I to 1 Si"}}, "at_the_top": {"bonds_to_the_slab_Å": {"I5–Ta(s)": [2.99]}, "own_bonds_Å": {"I1–Si2": 2.49, "Si2–I3": 2.62, "Si2–I4": 2.54, "Si2–I5": 2.63}, "bader_charge_e": -0.25, "bader_charges_e": {"I1": -0.37, "Si2": 1.0, "I3": -0.24, "I4": -0.34, "I5": -0.3}, "work_function_eV": {"clean": 4.94, "with_it": 4.72}, "d_band_centre_of_the_bonded_atoms_when_clean_eV": 0.62, "largest_move_of_a_slab_atom_Å": 0.18, "wavenumbers_cm-1": "28i 16 21 26 34 42 48 61 70 72 93 98 276 301 357", "structure_Å": "I1 0.00 0.00 5.98; Si2 0.06 -0.51 3.54; I3 -1.50 -2.19 2.28; I4 2.41 -1.28 2.92; I5 -0.09 1.78 2.26; Ta(s) -0.13 1.22 -0.67"}}, "notes": ["SiI4* is taken as it lands from the gas, with no full bond from its Si to the slab. A form with one may be much lower, and may be the one in which it lands on another face.", "In RPBE the reactant lies above the free molecule at this structure, so that method's rates here mean little."], "doubts": ["Some of these results are doubtful; see the notes after them."], "notes_on_the_results": {"doubts": ["I* moves an atom of the slab by 1.39 Å, so it doesn't simply lie on the face as that was cut.", "On PET-MAD the molecule broke as it landed in 25 of 112 tries, so it probably also has a faster way to split than this one."]}, "run_times": ["a search for a fragment's poses with the learned potential PET-MAD (92 atoms): 1,293 s on 16 vCPUs (AMD EPYC).", "a search for a step's saddles with the learned potential PET-MAD (92 atoms): 1,838 s on 16 vCPUs (AMD EPYC).", "rev-vdW-DF2 search for a saddle and its ends in our DFT code, with the learned potential PET-MAD choosing the steps, 2 runs (92 atoms): 561 to 1,819 s each on 16 vCPUs (AMD EPYC).", "rev-vdW-DF2 relaxation of a slab in our DFT code (87 atoms): 36 s on 16 vCPUs (AMD EPYC).", "rev-vdW-DF2 single point on a slab in our DFT code, with a search for lower electronic states, 3 runs (87 to 92 atoms): 43 to 578 s each on 16 vCPUs (AMD EPYC).", "r²SCAN+rVV10 single point on a slab in our DFT code, with a search for lower electronic states, 2 runs (87 to 92 atoms): 309 to 348 s each on 16 vCPUs (AMD EPYC, Intel Xeon).", "optB88-vdW single point on a slab in our DFT code, with a search for lower electronic states, 2 runs (87 to 92 atoms): 106 to 143 s each on 16 vCPUs (AMD EPYC).", "RPBE single point on a slab in our DFT code, with a search for lower electronic states, 2 runs (87 to 92 atoms): 67 to 81 s each on 16 vCPUs (AMD EPYC).", "searches for saddles and their ends with a learned potential, and not DFT (92 atoms): 25 s on one shared H100.", "rev-vdW-DF2 force constants of an adsorbate by finite differences in our DFT code (92 atoms): 535 s on 16 vCPUs (AMD EPYC)."]}